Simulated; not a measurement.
{"film": "amorphous InGaZnO₄ of low density (5.53 g/cm³)", "defect": "an oxygen vacancy", "series": "Oxygen vacancies in amorphous InGaZnO₄ of low density (5.53 g/cm³), from site to site", "method": "Plane-wave PAW DFT in our DFT code, at the one k-point (¼, ¼, ¼) and at the film's own fixed lattice. r²SCAN found the structures, with the middle of a smooth cutoff at 330 eV in the searches and then at 540 eV. HSE06, DD-PBE0 and HISS are single points at those structures, at 510 eV. DD-PBE0 has 1/ε∞ = 0.292 of exact exchange, by the film's calculated ε∞, and HISS is a double range-separated hybrid. An even number of electrons was relaxed without spin, and then tested for a lower magnetic state in r²SCAN, but in the hybrids only at saddles with a narrow gap. \"HSE06, relaxed\" is no single point, but has each structure converged again in HSE06. At each charge DFT relaxed starting structures about the site, and for a full shell that stayed there a learned potential proposed more. The lowest form at the site was taken, which needn't be the lowest in the cell. Where hops were searched, it then settled, step by step, into any lower minimum that it reaches with its electrons kept, either over less than 0.2 eV or, if that minimum is no hop away, by a way no higher than its lowest hop. Values are for the settled form unless they say otherwise. A vacancy lies at that O site of the perfect film which is left over when all O are matched to those by the least movement, so it can move while trapped electrons stay on some of the same metals. An ionised one often settles at another site, and its main level then includes that move. Annealing, which wasn't done, would let an ionised one find lower sites and the glass close up further about it, and so raise its levels. A formation energy has the Fermi level at the conduction edge, counts O from ½O₂ and H from ½H₂ at rest, and has Kumagai and Oba's correction for a charge's images. A level (q/q′) is the Fermi level at which those charges tie. Levels are counted from the same method's conduction edge in the perfect cell, with its atoms at rest, so a negative one is in the gap and a positive one in the band. That edge is at Γ, from a 2×2×2 mesh. Electrons that spread over more than a quarter of the atoms are the band's, and give no value. Atoms' shares and charges, lengths and harmonic wavenumbers are r²SCAN's. A free energy adds the ideal gas and three modes for each atom that comes or goes, and no other change in the film's vibrations or edges. To see whether the glass itself had relaxed, each full shell's form was undone, with any missing O put back in the best of up to 25 holes. A form one hop away wasn't, and may include such a gain. It's the end of one of the lowest few hops, and others may end lower. In, Ga and Zn count as bonded to O within 2.65, 2.35 and 2.5 Å, and to H within 2.45, 2.2 and 2.25. A bond to O is broken or made if it passes that by 0.15 Å on both sides. Coordinates are in Å from the O, the vacant site, the H or the middle of two H.", "film's_making": "The film is modelled by 8 cubic, periodic and stoichiometric cells of 168 atoms, with no surface and no hydrogen of their own. A learned potential cooled each from a melt, at 10 K/ps from 1,900 to 700 K, in a swollen box that it then released, which left it less dense, with wider voids. r²SCAN relaxed the cells to zero pressure, though a cube keeps a shear stress of about 1 GPa, and aged them: it put a vacancy (neutral, and +2) or a proton at each O, or a hydride beside each metal atom, relaxed, undid that and relaxed again, and kept any form that was over 0.04 eV lower with no O–O or metal–metal bond. A wider search can still find lower ones. A sputtered or ALD film isn't made so, and its structure may differ.", "known_errors": "At 34 sites r²SCAN's search was repeated with twice the effort and another seed. Of their 60 forms, 49 kept their energy within 0.05 eV. Seven came out lower, by up to 0.4 eV (about 30% of r²SCAN's gap), and four higher, by up to 0.75. Forms in five compositions were relaxed again in cells eight times as large, in r²SCAN at the lower cutoff and with no new search. Some bare vacancies then gave their electrons to the band, and fell by 0.4 to 1.5 eV (30% of r²SCAN's gap or more), so the small cell can hold forms that a film wouldn't. They were all three neutral ones whose filled level lay within 0.3 eV of the conduction edge, three of 13 from there to 0.7, and seven of nine at +1 within 0.6, but none of 13 deeper forms. With electrons kept at the defect, 39 levels moved by 0.05 eV (root mean square; 4% of that gap), and 81 formation energies by 0.06, but 20 others, in which more than five atoms move over 0.5 Å, by 0.18 (15%). At the same structures, 16 r²SCAN levels differed in VASP by 0.04 eV, and 40 formation energies by 0.07 (root mean squares; 3 and 5% of the gap). From each method's conduction edge, 29 levels lay on average 0.57 eV higher in r²SCAN than in the RPA with G₀W₀'s edge, and 0.40 higher in HSE06 (19 and 14% of G₀W₀'s gap). DD-PBE0's and HISS's differed from the RPA's by 2 and 5% of it (root mean squares), though their gaps are 17% wider. Where the ionised vacancy barely stays at its site, how far it settles depends on the search. ", "lab_check": "We found no measured thermodynamic level or formation energy of this defect in an amorphous film, so those and their trends with composition are unchecked. In crystalline ZnO, each method makes the vacancy deep, with no stable +1 charge, as is observed. Its filled level's depth there was 32% (1.0 eV) less than its absorption peak's energy in HSE06, which misses our bar of 0.8 eV, and 9 to 11% less in DD-PBE0 and HISS. With no bar set, 53 neutral vacancies' filled levels in amorphous InGaZnO₄ were compared with the mean optical depths of states in two sorts of transistor, which were put down to vacancies only by comparison with DFT. On average HSE06's were 17 and 31% too shallow, DD-PBE0's 36 and 13% too deep, and HISS's within 15%. HSE06's gap of amorphous InGaZnO₄ is 21% under measured ones, and DD-PBE0's and HISS's are 8 to 9% over.", "cell": {"atoms": "In24 Ga24 Zn24 O96", "side_Å": 12.94, "film's_density_g/cm³": 5.53}, "site": "cell 2, site 153 (InGa2Zn), an O that was chosen at random, apart from its cell's others", "that_O_in_the_perfect_film": {"its_metals_(and_how_many_O_each_has)": "Ga at 1.90 Å (4 O), Zn at 1.96 Å (4 O), Ga at 2.11 Å (5 O), In at 2.31 Å (6 O)", "Bader_charge_e": -1.3, "electron's_potential_energy_over_the_mean_at_O_eV": -0.16, "atoms_within_3.5_Å_xyz": "O 0.00 0.00 0.00; Ga 1.82 0.03 0.53; Zn -1.23 1.47 0.43; Ga -0.85 -1.75 0.82; In 0.42 -1.24 -1.90; O 0.41 -2.59 -0.23; O 2.41 -0.25 -1.22; O -0.55 -1.07 2.52; O -2.50 -1.28 0.20; O 2.17 1.44 1.68; O -0.28 3.08 -0.16; O 2.39 -1.48 1.57; O -1.42 1.91 2.39; O -0.60 -0.22 -3.40"}, "cell's_gap_eV": {"r²SCAN": 1.25, "HSE06": 2.41, "DD-PBE0": 3.51, "HISS": 3.3, "HSE06, relaxed": 2.49}, "calculated_static_permittivity_in_the_correction": 11.0, "charges": [{"charge": "+2", "starting_structures": "27, of which 1 went to another place or bonding", "film's_change": {"furthest_move": "O by 1.33 Å", "move_over_0.5_Å": "2 O and 2 Zn", "bonds_broken": "1 In–O, 1 Ga–O and 3 Zn–O", "bonds_made": "1 In–O, 1 Ga–O and 2 Zn–O"}, "atoms_within_3.5_Å_xyz": "O 0.47 -1.30 -0.08; Ga 2.01 -0.28 0.47; Ga -1.01 -1.75 0.89; In 0.39 -1.26 -2.15; O -2.46 -1.05 0.10; O -0.52 -0.99 2.48; O 2.42 -0.23 -1.33; Zn -1.67 2.22 0.54; O 2.18 1.24 1.54; O -0.13 3.16 -0.02; O 2.55 -1.65 1.64; O -1.45 1.96 2.45", "formation_energy_eV": {"r²SCAN": 3.53, "HSE06": 3.63, "DD-PBE0": 4.55, "HISS": 4.45, "HSE06, relaxed": 3.7}, "of_which_the_images'_correction_in_r²SCAN_eV": 0.4}, {"charge": "+1", "starting_structures": "4, of which 4 gave electrons to the conduction band", "no_form": "r²SCAN found none here, and the hybrids weren't tried."}, {"charge": "0", "starting_structures": "35, of which 9 gave electrons to the conduction band", "trapped_electrons": {"of_the_highest_filled_level": "Zn with 2 O has 23% (and gains 0.55 e), Ga with 3 O has 18% (and gains 0.58 e)", "closest_of_those_metals": "Zn–Ga at 2.51 Å, against 3.38 in the perfect film"}, "film's_change": {"furthest_move": "Zn by 0.75 Å", "move_over_0.5_Å": "1 Zn", "bonds_broken": "1 Zn–O"}, "atoms_within_3.5_Å_xyz": "Zn -0.54 1.27 0.65; Ga 1.65 0.06 0.56; Ga -1.00 -1.92 0.89; O 0.43 -2.33 -0.16; In 0.46 -1.30 -1.99; O 2.31 -0.23 -1.22; O -2.44 -1.17 0.09; O -0.60 -1.12 2.50; O -0.24 3.04 -0.15; O 2.25 1.47 1.70; O 2.37 -1.46 1.58; O -1.35 1.86 2.38; O -0.61 -0.21 -3.37", "trapped_electrons'_Kohn–Sham_level_eV": {"r²SCAN": -0.8, "HSE06": -1.4, "DD-PBE0": -2.36, "HISS": -1.92, "HSE06, relaxed": -1.44}, "formation_energy_eV": {"r²SCAN": 4.39, "HSE06": 4.16, "DD-PBE0": 4.24, "HISS": 4.53, "HSE06, relaxed": 4.15}}], "level_(+2/0)_from_the_conduction_edge_eV": {"r²SCAN": 0.43, "HSE06": 0.26, "DD-PBE0": -0.16, "HISS": 0.04, "HSE06, relaxed": 0.23}, "stable_charge_at_the_conduction_edge,_before_any_hop": {"r²SCAN": "+2", "HSE06": "+2", "DD-PBE0": "0", "HISS": "+2", "HSE06, relaxed": "+2"}, "those_methods_agree_on_it": false, "notes": ["At charge 0, r²SCAN's search found a way under 0.2 eV high on which it gives electrons to the conduction band."], "note_on_the_runs": "A run of rough relaxations has up to four, with the time of all and the steps of the longest.", "run_times": ["rough r²SCAN relaxations of a search, in our DFT code, 28 runs (167 to 168 atoms): 52 to 749 s each on 8 vCPUs (AMD EPYC, Intel Xeon).", "relaxations with a learned potential, and not DFT, 2 runs (167 atoms): 4 to 6 s each on one shared H100.", "r²SCAN relaxation and single point, in our DFT code, 3 runs (167 to 168 atoms): 205 to 279 s each on 8 vCPUs (AMD EPYC).", "single points in HSE06, DD-PBE0, HISS, with the search for lower states, in our DFT code, 3 runs (167 to 168 atoms): 39 to 62 s each on one H200.", "HSE06 relaxation and single point, in our DFT code, 3 runs (167 to 168 atoms): 19 to 26 s each on one H200.", "rough r²SCAN relaxations of a search, in our DFT code (167 atoms): 253 s on 4 vCPUs (AMD EPYC).", "the molecule O₂ in each method, in our DFT code (2 atoms): 229 s on 8 vCPUs (AMD EPYC).", "r²SCAN force constants by finite differences, in our DFT code (168 atoms): 241 s on 8 vCPUs (AMD EPYC).", "single points in r²SCAN, HSE06, DD-PBE0, HISS, with the search for lower states, in our DFT code (168 atoms): 119 s on one H200.", "single points in HSE06, with the search for lower states, in our DFT code (168 atoms): 36 s on one H200."]}